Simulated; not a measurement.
{"formula": "Ba2Co2PaO6", "space_group": "R-3m", "property": "orbital make-up of the electronic states", "method": {"name": "r²SCAN+U (U = 2.3 eV on Co), with Löwdin's projections of the states", "program": "our DFT code", "known_error": "In our tests on eleven compounds of Cr to Ni, VASP's U, which acts on other orbitals than our DFT code's, gave the d states 1 to 9 points more of the valence edge, in one made the lowest empty state another band's, and moved the d states' centre up by up to 0.4 eV and the anion's p down by up to 0.6 in the five where those were compared, while another choice of orbitals often changes a share by 10 to 60% of itself."}, "notes": ["Our DFT code projects the states on free atoms' orbitals, made orthogonal by Löwdin's method, and our own script averages over energy, so counts and shares are approximate.", "A shell's centre is the mean energy of the middle 80% of its filled states, over all its element's atoms, and its marks are the means around their 10% and 90% points. Its count includes its share of the bonds, so a formally empty shell has one too.", "What a shell has below the lowest energy that is counted, as in the 2s bands of N, O and F, is left out, so its count can be short.", "Energies are from the valence-band top, and states are counted down to −12 eV, or −17 for Ba 5p. A shell may have gaps between its marks, so its centre is a mean and needn't be a level. Weight in a distant band can pull a mark far out, and the centre too.", "The U lowers the filled states of the shell that it acts on and raises the empty ones, so these figures depend on its size.", "In reality the 5f states of Pa are much changed by spin–orbit coupling and by correlation, which are left out, so their figures are only a rough guide.", "The shares of the highest filled and the lowest empty state are means over any states that are degenerate with them. Those within 0.3 eV can differ, since a flatter band nearby can outweigh that state.", "The rest of the states lies in shells that aren't named, such as most elements' outer s, or in no orbital, as between the atoms. Most metals' empty p shells aren't projected on, so their neighbours' counts and shares take in part of that weight.", "The empty d shell of Ba is projected on for the shares, and not for the counts.", "The d shells of Ba and Pa are wide enough to take in part of the neighbours' states, so their weight in the filled states can be too high.", "These states are calculated without spin–orbit coupling, which would split Ba 5p.", "The remaining notes are on the crystal's structure and ground state.", "Few compounds of Pa have been made, so a missing competing phase is likelier than usual.", "In our tests on oxides, the gap in r²SCAN with a U missed measured ones by 0.5 eV on average, and was about as often too wide as too narrow.", "r²SCAN+U can choose the wrong magnetic order, or give one to a crystal that really has none."], "caution": "The crystal's structure or ground state is in some doubt; see the notes after the results.", "values": {"filled_shells": {"Ba 5p": {"electrons_per_atom": 5.9, "centre_eV": -13.04, "lower_mark_eV": -13.2, "upper_mark_eV": -12.9}, "Co 3d": {"electrons_per_atom": 7.4, "centre_eV": -2.33, "lower_mark_eV": -5.1, "upper_mark_eV": -0.3}, "Pa 6d": {"electrons_per_atom": 1.7, "centre_eV": -4.46, "lower_mark_eV": -5.5, "upper_mark_eV": -2.5}, "Pa 5f": {"electrons_per_atom": 1.6, "centre_eV": -3.01, "lower_mark_eV": -4.4, "upper_mark_eV": -0.8}, "O 2p": {"electrons_per_atom": 5.0, "centre_eV": -3.5, "lower_mark_eV": -5.2, "upper_mark_eV": -1.5}}, "shares_within_0.3_eV_of_the_valence_band_top_percent": {"Co 3d": 78, "O 2p": 14, "Pa 5f": 2, "Ba 5d": 2, "Pa 6d": 1, "the rest": 4}, "shares_within_0.3_eV_of_the_conduction_band_bottom_percent": {"Pa 5f": 67, "Co 3d": 17, "Ba 5d": 8, "O 2p": 2, "the rest": 5}, "shares_of_the_highest_filled_state_percent": {"Co 3d": 75, "O 2p": 20, "Pa 5f": 2, "Ba 5d": 1, "the rest": 1}, "shares_of_the_lowest_empty_state_percent": {"Pa 5f": 75, "Co 3d": 11, "Ba 5d": 6, "O 2p": 1, "the rest": 7}}, "structure": {"cell": {"a": 6.154, "c": 16.856}, "sites": [["Ba", "6c", 0, 0, 0.2178], ["Co", "6c", 0, 0, 0.4309], ["Pa", "3a", 0, 0, 0], ["O", "18h", 0.1559, 0.8441, 0.0829]], "relaxed_in": "r²SCAN+U (U = 2.3 eV on Co)", "starting_structure": "a calculated one from the Alexandria database"}, "ground_state": {"method": "r²SCAN+U", "program": "our DFT code", "energy_above_hull_meV_per_atom": 159, "magnetic_order": "antiferromagnetic"}, "notes_on_the_results": {"notes": ["The highest energy at which Ba 5p holds most of the states is −12.82 eV, and the next band begins 6.85 eV above that.", "The remaining notes are on the crystal's structure and ground state.", "The lowest calculated mixture of competing phases rests on the fitted energy of Co, with which that metal's compounds are usually off by 0.1 eV for each of its atoms, and seldom by over 0.3. Alloys and other metal-rich compounds of Co are left out in r²SCAN+U, and one of them might lower the mixture.", "The electrons with a U may settle in several states, and this is the lowest that a search found in this cell."]}, "run_times": {"this_property": ["Our DFT code, r²SCAN+U single point with density of states, 2 runs (22 atoms, 5×5×5 k-mesh, 11×11×11 k-mesh for the density of states, spin-polarised): 1.9 to 3.4 min each on 16 vCPUs (Intel Xeon).", "Of these, the runs added for the analysis of the shells (methods run: r²SCAN+U) used 31 vCPU-minutes.", "Of these, the runs added for the analysis of the band edges (methods run: r²SCAN+U) used 55 vCPU-minutes.", "A calculation may also rest on runs that weren't added for it."]}}